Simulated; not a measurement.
{"formula": "Sc11Nb3O24", "space_group": "P1", "property": "point defect", "of": {"defect": "Nb on Sc's site", "site": ["Sc", "1a", 0.1776, 0.3567, 0.8835]}, "method": {"name": "HSE06 supercell at one k-point, with the atoms held where r²SCAN left them after a search in PBEsol, and corrected for its size, with a higher spin's energy counted from its closed shell's by a second code", "program": "VASP 6.6.1, with our DFT code for the band gap and the permittivities, our DFT code for the energy of a higher spin against its closed shell, and pydefect 0.10.1 for the correction", "known_error": "This sort of defect wasn't checked systematically, but donors' levels deeper than 0.1 eV were 0.3 eV from measured ones on average, and anion vacancies' 0.5 eV. None of those checks against measurement had a state whose energy was counted from its closed shell's by a second code, as one is here."}, "notes": ["The remaining notes are on the crystal's structure and ground state.", "In a wide-gap oxide of Ti, V, Nb, Ta, Mo or W, the gap in r²SCAN is typically 0 to 15% below the measured edge of absorption, by our tests."], "caution": "Some of these results are doubtful; see the notes after them.", "structure": {"cell": {"a": 7.866, "b": 7.887, "c": 7.921, "alpha": 71.33, "beta": 72.25, "gamma": 72.31}, "sites": [["Sc", "1a", 0, 0, 0], ["Sc", "1a", 0.02, 0.7955, 0.6767], ["Sc", "1a", 0.1776, 0.3567, 0.8835], ["Sc", "1a", 0.2123, 0.1602, 0.5556], ["Sc", "1a", 0.3159, 0.971, 0.2177], ["Sc", "1a", 0.4994, 0.4954, 0.4864], ["Sc", "1a", 0.5347, 0.2833, 0.176], ["Sc", "1a", 0.6789, 0.8613, 0.3817], ["Sc", "1a", 0.7099, 0.6495, 0.0634], ["Sc", "1a", 0.8231, 0.4649, 0.7112], ["Sc", "1a", 0.8914, 0.1789, 0.3511], ["Nb", "1a", 0.0995, 0.5815, 0.2858], ["Nb", "1a", 0.3928, 0.6759, 0.8419], ["Nb", "1a", 0.6062, 0.0791, 0.7762], ["O", "1a", 0.0194, 0.2416, 0.7842], ["O", "1a", 0.0208, 0.3498, 0.4033], ["O", "1a", 0.0982, 0.1642, 0.1095], ["O", "1a", 0.1123, 0.9897, 0.4583], ["O", "1a", 0.1904, 0.8041, 0.1544], ["O", "1a", 0.2032, 0.8935, 0.7818], ["O", "1a", 0.2502, 0.5063, 0.0333], ["O", "1a", 0.2794, 0.5882, 0.6887], ["O", "1a", 0.3298, 0.4332, 0.3643], ["O", "1a", 0.3787, 0.2137, 0.6912], ["O", "1a", 0.4371, 0.0641, 0.3713], ["O", "1a", 0.4749, 0.1511, 0.0073], ["O", "1a", 0.52, 0.7443, 0.285], ["O", "1a", 0.5157, 0.8382, 0.8952], ["O", "1a", 0.588, 0.6626, 0.6169], ["O", "1a", 0.6056, 0.4887, 0.9466], ["O", "1a", 0.6918, 0.3027, 0.6441], ["O", "1a", 0.6911, 0.4024, 0.2686], ["O", "1a", 0.742, 0.9841, 0.5552], ["O", "1a", 0.7774, 0.0793, 0.1919], ["O", "1a", 0.8303, 0.9384, 0.8685], ["O", "1a", 0.8809, 0.7072, 0.1903], ["O", "1a", 0.9333, 0.5636, 0.8676], ["O", "1a", 0.9698, 0.6586, 0.5079]], "relaxed_in": "r²SCAN", "starting_structure": "a calculated one from the Materials Project"}, "values": {"host_band_gap_eV": 4.8, "stable_charges": [2, 1, 0], "further_charges_may_be_stable": true, "transition_levels": [{"charges": "+2/+1", "above_valence_band_eV": 3.73, "below_conduction_band_eV": 1.07}, {"charges": "+1/0", "above_valence_band_eV": 3.93, "below_conduction_band_eV": 0.87}]}, "ground_state": {"method": "r²SCAN", "program": "our DFT code", "energy_above_hull_meV_per_atom": 8, "magnetic_order": "none"}, "notes_on_the_results": {"notes": ["Charges from +2 to 0 were calculated, in a supercell of 114 atoms whose images lie 9.3 Å apart. There, at one mean-value k-point, away from Γ, VASP relaxed 13 defect structures with PBEsol, and then, with r²SCAN, the best at each charge that the defect held. A relaxation stops, often at its first step in the second functional, once it is predicted to gain under 4 meV more in the first or 8 meV in the second, and that gain is counted. One that runs out of steps may have up to 50 meV left. The size correction (after Kumagai and Oba) uses a static permittivity of 25 to 35 by axis. Of three sites it is on the one that is lowest at a charge of +2, by 0.01 and 0.09 eV in PBEsol. Its other charges were started only there, and on another site its levels may differ. Of the eleven sites that Sc has, only three were calculated.", "VASP then ran HSE06 on three of the defect's structures and on the perfect cell, with the atoms held. Those are the states that were stable in r²SCAN or might become so, with any other spin that lay lowest in PBEsol but that neither of the two could hold, and the hybrid hasn't tested any other charge. The valence-band top is the perfect cell's highest level, moved by r²SCAN's step from its k-point to the true top, and the gap of 4.8 eV is HSE06's by our DFT code.", "As the Fermi level rises through the gap, the defect's charge goes from +2 to +1, then 0. (+2/+1) lies 3.73 eV above the valence-band top and 1.07 eV below the conduction-band bottom. (+1/0) lies 3.93 eV above the valence-band top and 0.87 eV below the conduction-band bottom. No negative state was found to be stable in the gap.", "At a charge of +2, it has 6 O at 1.92 to 2.13 Å, where Sc had 6 O at 2.01 to 2.20 Å. At a charge of +1, with one unpaired electron and 65% of the atoms' spin on one Nb, it has 7 O at 1.99 to 2.38 Å, where Sc had 6 O at 2.01 to 2.20 Å. At a charge of 0, with two unpaired electrons and 77% of the atoms' spin on two Nb, it has 7 O at 2.03 to 2.38 Å, where Sc had 6 O at 2.01 to 2.20 Å.", "Where a closed shell's last filled and first empty orbitals lay close in energy and were at least partly localised, our DFT code relaxed it in r²SCAN both without spin and as a triplet. For the charge of 0, where they lay 0.43 eV apart, the triplet was then relaxed in VASP too, and there it lies 0.09 eV lower than the closed shell, and so takes its place. So the spin at 0 is unsure in r²SCAN. Our DFT code then ran HSE06 on both spins, each held at its own structure in r²SCAN. The higher spin's energy is VASP's for the closed shell plus our DFT code's difference, and its atoms' spins are our DFT code's, by Hirshfeld's partition. In HSE06 the triplet at 0 is 0.29 eV lower than the closed shell, and takes its place. No state with opposed spins and no net moment was sought.", "At a charge of 0, HSE06 leaves a force of 0.8 eV/Å, net of any in the perfect cell, on an atom, so that state might gain up to some tenths of an eV by relaxing.", "Where Nb has a partly filled d or f shell, its levels are less sure, since its structures and spins come from semilocal functionals, and a hybrid too can misplace such a shell. No run was made at a negative charge, since the search stops where PBEsol shows no level of the defect's own for more electrons, so such a state isn't ruled out.", "Each charge's spin was chosen at a k-point that splits degenerate levels, and in PBEsol unless another came close there or a triplet was run as above, so a higher one may be the true one. Only the nearest neighbours are listed, so longer bonds may be left out.", "The charge +1 is stable by only 0.10 eV, which is within this method's error, so it may not be stable at all. In such a compound of Nb, HSE06's gap may be too wide as well as too narrow, and the levels' depths err with it."]}, "run_times": {"this_property": ["Our DFT code, r²SCAN single point (38 atoms, 3×3×3 k-mesh): 71 s on 4 vCPUs (AMD EPYC).", "Our DFT code, HSE06 single point with band energies (38 atoms, 12 k-points, bands at 3 k-points): 5.1 min on 16 vCPUs (Intel Xeon).", "Our DFT code, r²SCAN single point with band energies (38 atoms, 60 k-points, bands at 4 k-points): 29 s on 16 vCPUs (AMD EPYC).", "Our DFT code, r²SCAN DFPT Γ-point phonons, permittivity and Born charges with their ground state (38 atoms, 3×3×3 k-mesh, further k-points of its own for the field's response): 4.9 min on 16 vCPUs (AMD EPYC).", "pydefect, finite-size charge corrections, 12 runs: 2 to 4 s each on 4 vCPUs (AMD EPYC), summing to 38 s.", "Our DFT code, r²SCAN relaxation of a supercell's atoms, to compare its spins, 2 runs (114 atoms, 1 k-point): 9.7 min (5 steps) and 14 min (spin-polarised, 6 steps) on 4 vCPUs (Intel Xeon).", "Our DFT code, HSE06 single point of a supercell, to compare its spins, 2 runs (114 atoms, 1 k-point): 13 min and 72 min (spin-polarised) on 4 vCPUs (Intel Xeon).", "Its runs, timed or not, include those on the perfect crystal, and the semilocal search for the defect's structures."]}}